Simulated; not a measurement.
{"material": "amorphous Si₆₂B₂₆Ge₁₂ oxide", "family": "silicate glasses and oxynitrides", "design": {"base": "Si", "second": "Ge", "second_percent": 12, "third": "B", "third_percent": 26, "fourth": null, "fourth_percent": 0, "nitrogen": 0}, "nominal_atomic_percent": {"B": 9.06, "Ge": 4.18, "O": 65.16, "Si": 21.6}, "method": "One cell of this glass, which learned potentials quenched from the melt and DFT then relaxed. One cell's values scatter about the glass's. Springs kept the hot anions from pairing. So fast a quench leaves more disorder than a real glass has, and the composition may really crystallise or unmix. VASP then calculated the cells in r²SCAN+rVV10 at one k-point, without spin. A cell counts as relaxed if no force is over 0.15 eV/Å. A learned potential proposes how the ions follow a strain or a field, and directions in which it slides are pinned. That can leave one cell's modulus a fifth too high. The moduli are Voigt's averages, an upper bound. Neighbours are counted within 1.32 times the cation's usual distance to its three nearest anions, and their means are over the cations. The mean bond length averages each kind of bond's median. The formation energy is from the elements' crystals and molecules, whose runs had their own cutoff and k-meshes, with no correction. The electrons' responses are plain r²SCAN's. The spectrum is of independent electrons on a finer mesh, with the empty bands raised by HSE06's shift. Tauc's line is fitted where α is 30,000 to 100,000 per cm, and no gap is given where it ends well below the cells' lowest transitions. The index is at 633 nm, from ε∞ in a finite field, with that spectrum's dispersion.", "check_against_measurements": {"summary": "Against measurements on dense films and bulk glasses of oxides and oxynitrides, this method's mean error, and its root-mean-square error in a change, were: density 1% low and 5% (45 cases); Young's modulus 18% low and 21% (29 cases); index 1% high and 3% (34 cases); dielectric constant κ 3% low and 37% (76 cases); Tauc gap 13% low and 23% (31 cases, and 1 with no value). Over amorphous materials of all sorts, they were 1% high and 2% for 50 bond lengths, and 1% high and 13% for 53 coordination numbers. No formation energy or thermal conductivity was compared.", "properties": {"density": {"bar": "met", "least_change_taken_as_resolved": "12%"}, "Young's modulus": {"bar": "missed, with an error in a change of 21% (23% among films), against a bar of 11% and 64% for predicting no change", "least_change_taken_as_resolved": "26%"}, "refractive index": {"bar": "missed, with an error in a change of 4.1% among films, against a bar of 3.5% and 19% for predicting no change", "least_change_taken_as_resolved": "7%"}, "dielectric constant κ": {"bar": "missed, with an error in a change of 37% (45% among films), against a bar of 15% and 90% for predicting no change", "least_change_taken_as_resolved": "45%"}, "Tauc gap": {"bar": "missed, with an error in a change of 23%, against a bar of 9% and 39% for predicting no change", "least_change_taken_as_resolved": "26%"}, "mean bond length": {"bar": "missed, with an error in a change of 2.7% among films, against a bar of 2% and 22% for predicting no change", "least_change_taken_as_resolved": "4%"}, "mean coordination number": {"bar": "missed, with an error in a change of 13% (15% among films), against a bar of 10% and 69% for predicting no change", "least_change_taken_as_resolved": "17%"}}}, "atoms_in_the_cell": {"B": 8, "Ge": 5, "O": 64, "Si": 21}, "density_g_per_cm3": 2.644, "youngs_modulus_gpa": 60.154, "mean_coordination": 3.765, "mean_bond_length_angstrom": 1.595, "formation_energy_ev_per_atom": -2.683, "static_dielectric_constant": 4.379, "refractive_index": 1.536, "tauc_gap_ev": 6.287, "bulk_modulus_gpa": 36.034, "shear_modulus_gpa": 24.617, "electronic_dielectric_constant": 2.332, "hse06_gap_between_levels_at_gamma_ev": 6.596, "failures": [], "structure_from_the_learned_potential": {"cubic_cell_side_angstrom": 10.924, "positions_angstrom": {"B": [[3.762, 7.363, 3.103], [6.996, 10.073, 2.835], [8.547, 4.847, 5.866], [7.089, 0.102, 7.024], [3.128, 1.401, 8.34], [6.446, 6.793, 9.897], [2.16, 5.523, 9.883], [6.92, 1.635, 9.1]], "Ge": [[0.169, 0.836, 8.33], [5.53, 1.349, 0.393], [3.036, 8.771, 6.395], [4.832, 3.327, 6.583], [4.301, 10.108, 3.824]], "O": [[3.366, 8.971, 10.513], [8.693, 3.51, 5.624], [2.742, 6.646, 9.382], [5.276, 7.347, 9.447], [3.625, 0.43, 9.186], [6.823, 9.281, 1.748], [7.87, 5.685, 5.006], [4.317, 4.885, 5.928], [9.657, 6.704, 9.102], [1.488, 9.418, 5.992], [0.361, 3.528, 5.713], [9.196, 5.412, 2.776], [10.748, 10.104, 7.873], [7.911, 7.715, 7.549], [9.722, 3.045, 2.02], [7.04, 5.698, 9.286], [2.03, 0.271, 0.323], [3.686, 8.735, 2.921], [7.054, 1.218, 7.82], [9.974, 9.787, 5.279], [9.129, 7.998, 1.522], [10.001, 1.649, 4.385], [6.784, 4.285, 3.131], [2.907, 6.581, 2.366], [6.399, 2.186, 1.645], [8.255, 10.343, 3.325], [9.634, 4.947, 0.145], [10.469, 7.714, 6.812], [9.145, 5.396, 6.956], [3.46, 0.715, 3.686], [10.898, 0.818, 1.9], [10.698, 0.822, 10.063], [4.226, 9.706, 5.526], [3.986, 2.336, 7.784], [5.937, 10.603, 3.508], [0.519, 7.518, 2.703], [7.521, 8.708, 5.17], [1.787, 1.451, 8.02], [5.156, 2.183, 5.293], [6.329, 3.976, 7.233], [0.664, 5.041, 1.812], [4.231, 2.456, 10.856], [5.606, 7.292, 6.386], [7.051, 2.967, 9.472], [6.468, 9.824, 7.3], [10.072, 1.748, 7.209], [4.353, 3.134, 2.961], [0.118, 9.531, 0.764], [3.517, 8.797, 8.04], [6.606, 0.745, 10.083], [4.852, 4.468, 9.296], [4.576, 10.88, 0.763], [5.257, 4.574, 0.998], [1.545, 5.297, 4.18], [0.297, 7.1, 0.161], [7.849, 0.269, 5.895], [7.075, 7.317, 0.046], [2.79, 4.692, 10.771], [2.794, 2.965, 5.043], [0.889, 5.181, 9.505], [1.073, 2.815, 3.245], [7.079, 6.864, 2.676], [3.013, 7.096, 5.955], [4.629, 6.761, 3.988]], "Si": [[3.754, 7.9, 9.36], [5.713, 3.567, 2.202], [10.716, 8.078, 1.336], [9.291, 6.887, 7.565], [10.556, 5.952, 10.171], [6.391, 4.302, 8.812], [10.888, 9.245, 6.496], [3.374, 10.588, 10.62], [3.941, 2.179, 4.195], [4.259, 4.063, 10.735], [8.432, 10.044, 4.907], [9.991, 2.544, 5.785], [7.54, 7.854, 1.477], [7.716, 5.57, 3.396], [1.446, 3.715, 4.544], [6.801, 8.37, 6.585], [0.438, 0.154, 0.503], [1.399, 6.126, 2.771], [10.032, 4.583, 1.672], [10.622, 2.027, 2.908], [4.456, 6.443, 5.579]]}}, "structure_relaxed_by_dft": {"cubic_cell_side_angstrom": 10.903, "positions_angstrom": {"B": [[3.763, 7.337, 3.083], [6.99, 10.077, 2.811], [8.514, 4.837, 5.873], [7.072, 0.112, 7.015], [3.138, 1.38, 8.327], [6.441, 6.784, 9.865], [2.151, 5.503, 9.846], [6.919, 1.631, 9.101]], "Ge": [[0.172, 0.828, 8.32], [5.526, 1.339, 0.408], [3.039, 8.755, 6.367], [4.836, 3.304, 6.567], [4.29, 10.091, 3.788]], "O": [[3.354, 8.939, 10.496], [8.656, 3.5, 5.62], [2.74, 6.627, 9.355], [5.272, 7.337, 9.412], [3.639, 0.411, 9.175], [6.826, 9.289, 1.718], [7.848, 5.69, 5.011], [4.32, 4.87, 5.927], [9.633, 6.723, 9.098], [1.49, 9.4, 5.961], [0.342, 3.529, 5.719], [9.172, 5.396, 2.782], [10.737, 10.074, 7.857], [7.894, 7.714, 7.527], [9.696, 3.03, 2.02], [7.038, 5.69, 9.251], [2.029, 0.273, 0.321], [3.681, 8.708, 2.893], [7.04, 1.224, 7.817], [9.954, 9.772, 5.266], [9.12, 7.981, 1.518], [9.977, 1.639, 4.392], [6.748, 4.301, 3.144], [2.908, 6.544, 2.351], [6.379, 2.184, 1.67], [8.248, 10.354, 3.309], [9.605, 4.944, 0.145], [10.45, 7.69, 6.786], [9.11, 5.378, 6.97], [3.436, 0.716, 3.66], [10.886, 0.813, 1.908], [10.669, 0.821, 10.049], [4.226, 9.691, 5.494], [3.997, 2.316, 7.773], [5.926, 10.597, 3.487], [0.527, 7.506, 2.709], [7.496, 8.708, 5.145], [1.793, 1.429, 8.004], [5.15, 2.16, 5.27], [6.341, 3.954, 7.211], [0.659, 5.024, 1.813], [4.235, 2.444, 10.82], [5.587, 7.282, 6.374], [7.042, 2.967, 9.476], [6.443, 9.815, 7.282], [10.045, 1.745, 7.216], [4.319, 3.149, 2.961], [0.126, 9.512, 0.758], [3.517, 8.781, 8.014], [6.623, 0.737, 10.093], [4.847, 4.463, 9.264], [4.563, 10.853, 0.789], [5.245, 4.568, 0.99], [1.538, 5.292, 4.185], [0.313, 7.075, 0.171], [7.836, 0.284, 5.885], [7.066, 7.299, 0.044], [2.775, 4.667, 10.735], [2.784, 2.953, 5.055], [0.874, 5.17, 9.466], [1.062, 2.815, 3.257], [7.066, 6.875, 2.674], [3.002, 7.077, 5.923], [4.632, 6.741, 3.972]], "Si": [[3.749, 7.88, 9.334], [5.688, 3.572, 2.209], [10.707, 8.064, 1.338], [9.269, 6.879, 7.556], [10.531, 5.945, 10.148], [6.391, 4.293, 8.789], [10.872, 9.221, 6.474], [3.373, 10.555, 10.608], [3.922, 2.173, 4.185], [4.251, 4.052, 10.703], [8.416, 10.043, 4.89], [9.955, 2.537, 5.79], [7.53, 7.852, 1.463], [7.692, 5.579, 3.401], [1.439, 3.712, 4.559], [6.779, 8.364, 6.564], [0.439, 0.158, 0.507], [1.399, 6.107, 2.769], [10.004, 4.57, 1.672], [10.597, 2.017, 2.916], [4.449, 6.425, 5.562]]}}, "run_times": ["melt and quench on the learned potential PET-MAD-S 1.6 (with VASP's single points, to correct its pressure), 6 runs (98 to 103 atoms): 5,301 to 8,058 s each on 4 vCPUs (AMD EPYC).", "r²SCAN+rVV10 relaxation in VASP, 6 runs (98 to 103 atoms): 464 to 1,131 s each on 16 vCPUs (AMD EPYC, Intel Xeon).", "r²SCAN response to a field in VASP, 4 runs (98 to 103 atoms): 1,162 to 1,714 s each on 16 vCPUs (AMD EPYC, Intel Xeon).", "r²SCAN+rVV10 force constants in VASP, 4 runs (98 to 103 atoms): 1,016 to 1,979 s each on 16 vCPUs (AMD EPYC, Intel Xeon).", "r²SCAN+rVV10 elastic constants in VASP, 6 runs (98 to 103 atoms): 1,697 to 2,116 s each on 16 vCPUs (AMD EPYC).", "HSE06 levels in VASP, 4 runs (98 to 103 atoms): 169 to 249 s each on 16 vCPUs (AMD EPYC).", "r²SCAN optical spectrum in VASP, 4 runs (98 to 103 atoms): 514 to 1,109 s each on 16 vCPUs (AMD EPYC).", "r²SCAN response to a field in VASP (again, by damped steps, as the Born charges had missed their sum rule) (100 atoms): 3,367 s on 16 vCPUs (AMD EPYC)."]}